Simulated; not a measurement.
{"formula": "FeRh2Se4", "space_group": "Cm", "property": "orbital make-up of the electronic states", "method": {"name": "r²SCAN, with Löwdin's projections of the states", "program": "our DFT code", "known_error": "In our tests on 61 crystals, our DFT code and VASP agreed within 0.05 eV on a centre and 1 point on a share nine times in ten, but another choice of orbitals often changes a share by 10 to 60% of itself, and typically moves a centre by 0.1 eV, or by 0.3 for an early metal's d and 0.7 for a metal's p."}, "notes": ["Our DFT code projects the states on free atoms' orbitals, made orthogonal by Löwdin's method, and our own script averages over energy, so counts and shares are approximate.", "A shell's centre is the mean energy of the middle 80% of its filled states, over all its element's atoms, and its marks are the means around their 10% and 90% points. Its count includes its share of the bonds, so a formally empty shell has one too.", "Energies are from the Fermi level, and states are counted down to −12 eV, or −17 for Se 4p. A shell may have gaps between its marks, so its centre is a mean and needn't be a level. Weight in a distant band can pull a mark far out, and the centre too.", "Densities of states are of both spins, and are converged to about 5%, except beside narrow peaks and in dips. Those at the Fermi level are averaged over about 0.1 eV, so beside a steep edge they take in its tail.", "The rest of the states lies in shells that aren't named, such as most elements' outer s, or in no orbital, as between the atoms. Most metals' empty p shells aren't projected on, so their neighbours' counts and shares take in part of that weight.", "These states are calculated without spin–orbit coupling, which would split Se 4p.", "The remaining notes are on the crystal's structure and ground state.", "Without a U, r²SCAN can turn an insulating sulfide or selenide with moments into a metal, as r²SCAN did GaV₄S₈ in our tests, though most such metals had no gap in HSE06 either.", "r²SCAN can give a metal moments that are too large, or that the real one lacks, and can choose the wrong order."], "caution": "The crystal's structure or ground state is in some doubt; see the notes after the results.", "values": {"filled_shells": {"Fe 3d": {"electrons_per_atom": 6.5, "centre_eV": -3.07, "lower_mark_eV": -5.1, "upper_mark_eV": -0.6}, "Rh 4d": {"electrons_per_atom": 8.0, "centre_eV": -2.94, "lower_mark_eV": -5.5, "upper_mark_eV": -1.1}, "Se 4p": {"electrons_per_atom": 4.4, "centre_eV": -4.12, "lower_mark_eV": -6.3, "upper_mark_eV": -1.1}}, "states_at_the_fermi_level_per_eV_per_atom": 0.23, "mean_states_per_eV_per_atom_in_ranges_from_the_fermi_level": {"−1.5 to 0 eV": 0.67, "−0.3 to 0 eV": 0.45, "0 to 0.3 eV": 0.27, "0 to 1.5 eV": 0.59}, "shares_at_the_fermi_level_percent": {"Fe 3d": 47, "Se 4p": 27, "Rh 4d": 21, "the rest": 5}, "states_at_the_fermi_level_per_eV_per_atom_of_its_element": {"Fe 3d": 0.75, "Rh 4d": 0.17, "Se 4p": 0.11}}, "structure": {"cell": {"a": 12.651, "b": 3.647, "c": 6.238, "beta": 116.89}, "sites": [["Fe", "2a", 0, 0, 0], ["Rh", "2a", 0.253, 0, 0.3219], ["Rh", "2a", 0.528, 0, 0.6151], ["Se", "2a", 0.1533, 0, 0.8626], ["Se", "2a", 0.3759, 0, 0.764], ["Se", "2a", 0.6255, 0, 0.3388], ["Se", "2a", 0.8975, 0, 0.3013]], "relaxed_in": "r²SCAN", "starting_structure": "a calculated one from the Alexandria database"}, "ground_state": {"method": "r²SCAN", "program": "our DFT code", "energy_above_hull_meV_per_atom": 45, "magnetic_order": "antiferromagnetic"}, "notes_on_the_results": {"notes": ["Within 1.5 eV of the Fermi level the density of states, per eV and atom and averaged over about 0.1 eV, is highest (1.00) at the lower end of that range. Within 1.5 eV of the Fermi level it is lowest (0.20) at +0.05 eV.", "The remaining notes are on the crystal's structure and ground state.", "In its magnetic order, a distortion shifts atoms by up to 0.02 Å, which is averaged out in the structure that is given."]}, "run_times": {"this_property": ["Our DFT code, r²SCAN single point with density of states (14 atoms, 245 k-points, 1,440-point k-mesh for the density of states, spin-polarised): 14 min on 16 vCPUs (Intel Xeon)."]}}